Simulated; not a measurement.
{"formula": "CsBiMgI6", "space_group": "P312", "property": "spin–orbit splittings at the band edges", "method": {"name": "r²SCAN with spin–orbit coupling", "program": "dft", "known_error": "In our tests on 11 semiconductors with no atom heavier than tellurium, r²SCAN's split-off energies were typically 5% under the measured ones (in Carrier and Wei, arXiv:cond-mat/0403409), while its gaps are usually too narrow, and its spin splittings have had only one test against measurement (Sakano et al., arXiv:1205.3005)."}, "notes": ["The bands, and so the gap, were made self-consistent with spin–orbit coupling, with no atom moved.", "Coordinates of k are in the reciprocal axes of the conventional cell.", "The remaining notes are on the crystal's structure and ground state.", "Without spin–orbit coupling, the gap in r²SCAN+rVV10 of a compound of Pb, Bi or Po can be far wider than the real one, as it is in PbTe and Bi₂Te₃.", "With spin–orbit coupling a gap in r²SCAN+rVV10 is usually too narrow, so it needn't be nearer the real one than the gap without."], "values": {"r²SCAN_gap_without_the_coupling_eV": 3.24, "r²SCAN_gap_with_the_coupling_eV": 2.1, "valence_top_at": "near k = (0.67, −0.33, 0.42)", "conduction_bottom_at": "near k = (0.67, −0.33, 0.25)", "valence_spin_splitting_meV": 180, "conduction_spin_splitting_meV": 260}, "structure": {"cell": {"a": 7.677, "c": 8.537}, "sites": [["Cs", "1a", 0, 0, 0], ["Bi", "1d", "1/3", "2/3", 0.5], ["Mg", "1f", "2/3", "1/3", 0.5], ["I", "6l", 0.3716, 0.0158, 0.2968]], "relaxed_in": "r²SCAN+rVV10", "starting_structure": "a calculated one from the Alexandria database"}, "ground_state": {"method": "r²SCAN+rVV10", "program": "dft", "energy_above_hull_meV_per_atom": 57, "magnetic_order": "none"}, "notes_on_the_results": {"notes": ["Without the coupling, neither edge is a threefold level that lies clear of the other bands, so no split-off energy is given.", "Spins at the valence edge: the band's two branches lie 176 meV apart, with their spins along [0 0 1]. The edge is a valley away from the k-points at which time reversal makes them meet, so it has no linear coefficient. Of such points the band comes nearest to the edge at Γ, 93 meV lower, near which its branches part by 2αk, with α of 0.11 eV Å along [0 0 1] and next to nothing across it.", "Spins at the conduction edge: the band's two branches lie 263 meV apart, with their spins along [0 0 1]. The edge is a valley away from the k-points at which time reversal makes them meet, so it has no linear coefficient. Of such points the band comes nearest to the edge at A, 96 meV higher, near which its branches part by 2αk, with α of 0.36 eV Å across [0 0 1] and 0.12 along it."]}, "run_times": {"this_property": ["r²SCAN single point, 2 runs (9 atoms): 11 s (3×3×3 k-mesh) and 23 s (5×5×5 k-mesh) on 4 vCPUs (Intel Xeon).", "r²SCAN single point with band energies, 3 runs (9 atoms, 3×3×3 k-mesh): from 52 s (bands at 29 k-points) to 60 s (bands at 31 k-points) on 4 vCPUs (Intel Xeon), summing to 2.8 min.", "r²SCAN+SOC single point with band energies (9 atoms, 3×3×3 k-mesh, with a search for the band edges over many further k-points): 82 s on 16 vCPUs (Intel Xeon).", "Together these used 35 vCPU-minutes."]}}